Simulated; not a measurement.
{"formula": "CrV(P2O7)2", "space_group": "P1", "property": "Bader charges", "method": {"name": "r²SCAN+U (U = 1 eV on Cr and 1 eV on V), with Bader's analysis of the density", "program": "our DFT code", "known_error": "In our tests on over 100 crystals, our DFT code's and VASP's mean charges of an element differed by 0.01 e in the median, and by about 0.3 e at most, in perchlorates, where our DFT code's match a calculation with all the electrons."}, "notes": ["Sites are numbered by element in the order of the structure's list, and are given only where an element's atoms differ by 0.05 e or more.", "A Bader charge is not an oxidation state: in a salt it's usually smaller, and in an alloy it also counts how the atoms share the space.", "Our own script averages the atoms' charges, and gives any maximum of the density on a bond between two like atoms of a non-metal or metalloid to those atoms.", "The remaining notes are on the crystal's structure and ground state.", "In our tests on oxides, the gap in r²SCAN with a U missed measured ones by 0.5 eV on average, and was about as often too wide as too narrow.", "r²SCAN+U can choose the wrong magnetic order, or give one to a crystal that really has none."], "caution": "The crystal's structure or ground state is in some doubt; see the notes after the results.", "values": {"mean_charges_e": {"Cr": 2.04, "V": 2.5, "P": 3.89, "O": -1.44}, "charges_of_unlike_sites_e": {"O1": -1.37, "O2": -1.48, "O3": -1.48, "O4": -1.38, "O5": -1.47, "O6": -1.32, "O7": -1.32, "O8": -1.36, "O9": -1.47, "O10": -1.58, "O11": -1.35, "O12": -1.47, "O13": -1.58, "O14": -1.47}, "mean_basin_volumes_Å3": {"Cr": 7.6, "V": 6.1, "P": 2.8, "O": 15.6}}, "structure": {"cell": {"a": 4.787, "b": 6.928, "c": 7.894, "alpha": 89.52, "beta": 89.23, "gamma": 74.33}, "sites": [["Cr", "1a", -0.0024, 0.0011, -0.0006], ["V", "1a", 0.4315, 0.5405, 0.499], ["P", "1a", 0.4549, 0.1591, 0.7631], ["P", "1a", 0.6053, 0.7672, 0.1798], ["P", "1a", 0.8252, 0.7747, 0.6876], ["P", "1a", 0.9846, 0.3787, 0.2605], ["O", "1a", 0.0726, 0.7141, 0.5577], ["O", "1a", 0.08, 0.1901, 0.1628], ["O", "1a", 0.1806, 0.1029, 0.8035], ["O", "1a", 0.2467, 0.4441, 0.3223], ["O", "1a", 0.3647, 0.8072, 0.0554], ["O", "1a", 0.3858, 0.3471, 0.6462], ["O", "1a", 0.4916, 0.7397, 0.3621], ["O", "1a", 0.6252, 0.6359, 0.6727], ["O", "1a", 0.6338, 0.1822, 0.9122], ["O", "1a", 0.6457, -0.0062, 0.6335], ["O", "1a", 0.783, 0.3733, 0.4145], ["O", "1a", 0.7905, 0.9099, 0.1873], ["O", "1a", 0.8054, 0.5463, 0.1368], ["O", "1a", 0.9288, 0.7804, 0.8645]], "relaxed_in": "r²SCAN+U (U = 1 eV on Cr and 1 eV on V)", "starting_structure": "a calculated one from the Materials Project"}, "ground_state": {"method": "r²SCAN+U", "program": "our DFT code", "energy_above_hull_meV_per_atom": 27, "magnetic_order": "ferromagnetic", "kind_of_order_is_decided_in_this_method": false}, "notes_on_the_results": {"notes": ["The basins leave out 4% of the cell, where the density is under 0.001 electrons per bohr³.", "The remaining notes are on the crystal's structure and ground state.", "The magnetic order is undecided, since the lowest states are too close to rank with confidence.", "The gap depends on the order: in r²SCAN+U and on the same k-points, another state, with opposed spins and no net moment, has a gap that is 0.06 eV wider."]}, "run_times": {"this_property": ["Our DFT code, r²SCAN+U single point with Bader charges (20 atoms, 192 k-points, spin-polarised): 89 s on 16 vCPUs (AMD EPYC)."]}}